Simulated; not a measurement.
{"formula": "Fe4GaGe3", "space_group": "R3", "property": "electric field gradients and quadrupole couplings", "method": {"name": "r²SCAN", "program": "dft", "known_error": "In our tests on 74 crystals, none a known magnet or with a U, 83 quadrupole couplings lay typically 10% from the measured ones, but small ones can be far off, and in four salts with nearly degenerate d orbitals Fe's Mössbauer splittings were mostly 1.6 to 3 times too large."}, "notes": ["The gradients are for atoms at rest. Vzz is the tensor's principal value of largest size. A coupling is the size of eQVzz/h, for the isotope's tabulated quadrupole moment Q (Stone, IAEA, INDC(NDS)-0833, 2021). A site's number counts its element's sites in the structure's order.", "The gradients are those of the magnetic state, whose order, uneven filling of the orbitals or slight distortion can give a site a gradient or an asymmetry that the structure's symmetry forbids. Where it makes a site's atoms differ, the largest is given. An NQR line leaves out the hyperfine field of that order, which would split it.", "The remaining notes are on the crystal's structure and ground state.", "r²SCAN puts the magnetic metals Cr, Fe and Co too low in energy beside many of their compounds, so one that has been made can seem unstable, most of all where that element is among its competing phases.", "r²SCAN can give a metal moments that are too large, or that the real one lacks, and can choose the wrong order."], "caution": "Some of these results are doubtful; see the notes after them.", "structure": {"cell": {"a": 6.576, "c": 8.342}, "sites": [["Fe", "3a", 0, 0, 0], ["Fe", "9b", 0.0066, 0.2417, 0.4684], ["Ga", "3a", 0, 0, 0.706], ["Ge", "9b", 0.1006, 0.7128, 0.901]], "relaxed_in": "r²SCAN", "starting_structure": "a guess, made by putting other elements into another crystal's structure, and relaxing or resizing it with learned potentials"}, "values": {"sites": {"Fe1": {"Vzz_1e21_V_per_m2": -2.57, "asymmetry": 0.0}, "Fe2": {"Vzz_1e21_V_per_m2": -2.74, "asymmetry": 0.41}, "Ga": {"Vzz_1e21_V_per_m2": -6.22, "asymmetry": 0.0, "Vzz_axis": "along c (towards a neighbouring Fe)", "isotope": "69Ga", "quadrupole_coupling_size_MHz": 25.7, "highest_NQR_line_MHz": 12.9}, "Ge": {"Vzz_1e21_V_per_m2": -7.88, "asymmetry": 0.13, "isotope": "73Ge", "quadrupole_coupling_size_MHz": 37.3, "highest_NQR_line_MHz": 6.21}}}, "ground_state": {"method": "r²SCAN", "program": "dft", "energy_above_hull_meV_per_atom": 143, "magnetic_order": "ferromagnetic"}, "notes_on_the_results": {"notes": ["By Löwdin's projections, Ga's p orbital along the axis of Vzz holds 0.89 electrons, and the two across it 0.78 each on average. These counts move charge from anions to cations, so they compare only between sites with like neighbours, and to about 0.03 electron. In our tests an imbalance of under 0.2 electron followed the gradient poorly.", "At Fe1, Fe2 and Ge, a coarser mesh of k-points may change the gradient by up to a quarter, or by 0.04 × 10²¹ V/m² where it is small."]}, "run_times": {"this_property": ["r²SCAN single point with electric field gradients, 2 runs (8 atoms, spin-polarised): 1.9 min (2,000 k-points) and 3.9 min (4,000 k-points) on 16 vCPUs (AMD EPYC).", "r²SCAN single point (8 atoms, 864 k-points, spin-polarised): 50 s on 16 vCPUs (AMD EPYC).", "Together these used 1.8 vCPU-hours."]}}